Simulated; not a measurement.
{"material": "amorphous Sb₄₃Ge₁₁Se₂₅Te₂₁", "family": "infrared chalcogenide glasses", "design": {"base": "Sb", "second": "Te", "second_percent": 21, "third": "Se", "third_percent": 25, "fourth": "Ge", "fourth_percent": 11}, "nominal_atomic_percent": {"Ge": 11.0, "Sb": 43.0, "Se": 25.0, "Te": 21.0}, "method": "One cell of this glass, which learned potentials quenched from the melt and DFT then relaxed. One cell's values scatter about the glass's. The melts were cooled under a load, which was chosen to bring six trial glasses near their measured densities. So fast a quench leaves more disorder than a real glass has, and the composition may really crystallise or unmix. VASP then calculated the cells in r²SCAN+rVV10 at one k-point, without spin. A learned potential proposes how the ions follow a strain or a field, and directions in which it slides are pinned. That can leave one cell's modulus a fifth too high. The moduli are Voigt's averages, an upper bound. Neighbours are counted within 0.4 Å of the sum of their covalent radii but not across four-membered rings, and their means are over the atoms. The mean bond length averages each kind of bond's median. The formation energy is from the elements' crystals and molecules, with no correction. The electrons' responses are plain r²SCAN's. The spectrum is of independent electrons on a finer mesh, with the empty bands raised by HSE06's shift. Tauc's line is fitted where α is 100,000 to 400,000 per cm. The index is at 1550 nm, from that spectrum alone. The index leaves out the defects' absorption, below the Tauc gap or under 0.25 eV in r²SCAN. A nearly gapless cell's index can be a fifth from the others'.", "check_against_measurements": {"summary": "Against measurements on chalcogenide films and glasses, this method's mean error, and its root-mean-square error in a change, were: density 3% low and 4% (32 cases, and 1 with no value); Young's modulus 14% low and 20% (32 cases); index 7% high and 11% (18 cases); dielectric constant κ 4% high and 24% (8 cases, and 2 with no value); Tauc gap 22% low and 29% (27 cases). Over amorphous materials of all sorts, they were 1% high and 2% for 50 bond lengths, and 1% high and 13% for 53 coordination numbers. Between like materials the Tauc gap did no better than predicting no change. There were too few cases to judge dielectric constant κ. No formation energy or thermal conductivity was compared.", "properties": {"density": {"bar": "met", "least_change_taken_as_resolved": "10%"}, "Young's modulus": {"bar": "missed, with an error in a change of 20%, against a bar of 13% and 44% for predicting no change", "least_change_taken_as_resolved": "22%"}, "refractive index": {"bar": "missed, with an error in a change of 11%, against a bar of 3.5% and 22% for predicting no change", "least_change_taken_as_resolved": "13%"}, "mean bond length": {"bar": "missed, with an error in a change of 2.7% among films, against a bar of 2% and 22% for predicting no change", "least_change_taken_as_resolved": "4%"}, "mean coordination number": {"bar": "missed, with an error in a change of 13% (15% among films), against a bar of 10% and 69% for predicting no change", "least_change_taken_as_resolved": "17%"}}, "failed": {"Tauc gap, between like materials": "an error in a change of 29%, against a bar of 9% and 24% for predicting no change"}}, "atoms_in_the_cell": {"Ge": 11, "Sb": 42, "Se": 25, "Te": 21}, "density_g_per_cm3": 5.543, "youngs_modulus_gpa": 21.556, "mean_coordination": 2.808, "mean_bond_length_angstrom": 2.75, "formation_energy_ev_per_atom": -0.024, "bulk_modulus_gpa": 18.368, "shear_modulus_gpa": 8.263, "failures": [], "structure_from_the_learned_potential": {"cubic_cell_side_angstrom": 14.505, "positions_angstrom": {"Ge": [[9.842, 8.243, 4.278], [6.617, 9.112, 2.172], [10.668, 6.566, 13.073], [2.228, 11.592, 9.507], [13.98, 8.042, 9.052], [12.358, 6.973, 7.403], [0.818, 9.164, 1.507], [5.549, 12.007, 5.003], [3.596, 2.142, 12.117], [10.382, 8.332, 0.377], [1.489, 12.096, 3.369]], "Sb": [[6.242, 12.974, 9.451], [2.846, 6.387, 6.777], [10.968, 4.699, 6.989], [5.036, 2.018, 8.509], [4.421, 4.743, 9.113], [6.113, 14.178, 13.95], [1.686, 10.028, 11.555], [3.068, 10.209, 7.367], [12.431, 11.282, 8.006], [2.204, 1.71, 9.414], [1.245, 8.137, 4.92], [4.994, 6.093, 3.577], [7.17, 0.408, 3.381], [5.414, 7.444, 6.062], [8.988, 11.833, 1.223], [13.268, 12.725, 12.139], [10.098, 1.412, 6.465], [12.339, 4.442, 3.063], [2.108, 4.51, 4.685], [3.986, 2.723, 1.434], [4.176, 10.651, 12.934], [14.169, 0.595, 10.77], [8.618, 3.121, 12.736], [14.074, 8.641, 13.622], [9.849, 13.063, 5.719], [6.354, 4.606, 11.525], [9.537, 10.09, 10.488], [6.257, 12.537, 1.955], [14.415, 1.588, 0.495], [3.685, 2.293, 5.558], [8.992, 5.875, 5.228], [6.927, 11.056, 11.543], [14.387, 3.633, 6.359], [3.047, 10.745, 1.534], [6.902, 7.357, 12.29], [2.002, 7.537, 10.07], [13.034, 12.589, 1.646], [11.132, 1.161, 10.223], [6.604, 5.102, 7.281], [14.098, 4.992, 11.656], [9.1, 4.359, 9.203], [8.19, 8.443, 8.514]], "Se": [[4.332, 4.266, 13.134], [3.802, 0.852, 3.363], [1.633, 6.458, 12.402], [13.081, 2.373, 4.448], [8.292, 10.021, 3.948], [11.243, 3.74, 10.773], [12.414, 12.587, 5.714], [11.448, 8.036, 2.559], [1.253, 4.134, 9.365], [3.353, 0.815, 14.268], [13.519, 6.608, 5.349], [1.172, 7.039, 2.515], [12.269, 1.172, 7.908], [0.213, 9.641, 7.358], [9.129, 5.105, 14.303], [8.693, 1.475, 8.652], [8.249, 9.436, 0.166], [0.451, 2.68, 12.609], [0.21, 14.112, 3.141], [7.147, 6.72, 2.296], [6.632, 14.132, 5.794], [14.124, 10.438, 3.288], [3.716, 13.282, 10.293], [9.44, 6.868, 10.176], [12.684, 9.262, 10.555]], "Te": [[8.663, 12.981, 12.997], [10.821, 9.021, 6.713], [6.041, 1.254, 11.15], [4.654, 8.104, 13.99], [0.672, 12.373, 14.227], [0.173, 13.021, 8.681], [13.05, 5.984, 14.309], [5.985, 10.847, 7.479], [1.338, 3.779, 1.606], [5.614, 8.315, 9.971], [11.8, 14.36, 13.878], [11.824, 10.358, 14.089], [9.576, 3.986, 3.293], [6.276, 3.662, 4.8], [2.836, 12.562, 5.722], [7.286, 2.006, 0.511], [11.906, 2.842, 0.756], [4.08, 9.258, 3.742], [10.018, 14.303, 3.13], [9.917, 12.524, 9.109], [1.175, 1.108, 6.655]]}}, "structure_relaxed_by_dft": {"cubic_cell_side_angstrom": 14.683, "positions_angstrom": {"Ge": [[9.896, 8.285, 4.396], [6.581, 8.965, 2.13], [10.785, 6.647, 13.246], [2.407, 11.733, 9.581], [14.161, 8.227, 9.139], [12.429, 7.147, 7.476], [0.7, 9.372, 1.514], [5.69, 12.171, 5.162], [3.669, 2.144, 12.541], [10.455, 8.248, 0.529], [1.407, 12.305, 3.269]], "Sb": [[6.339, 13.205, 9.624], [2.62, 6.643, 6.584], [11.021, 4.84, 7.085], [4.874, 1.902, 8.744], [4.339, 4.59, 9.612], [6.437, 14.417, 14.279], [2.026, 10.043, 11.546], [3.039, 10.447, 7.316], [12.749, 11.464, 8.146], [1.963, 1.695, 9.316], [1.209, 8.395, 4.77], [5.158, 5.8, 3.697], [7.327, 0.303, 3.491], [5.294, 7.513, 6.013], [9.0, 11.711, 1.639], [12.673, 12.679, 12.111], [10.27, 1.491, 6.677], [12.59, 4.519, 3.09], [1.943, 4.582, 4.694], [4.144, 2.623, 1.634], [4.5, 10.571, 12.997], [14.074, 0.248, 11.101], [8.939, 3.034, 13.012], [14.233, 9.092, 13.77], [10.12, 13.212, 6.044], [6.618, 4.389, 11.768], [9.553, 10.248, 10.668], [6.264, 12.674, 2.009], [0.062, 1.953, 0.007], [3.578, 2.434, 5.716], [8.992, 5.917, 5.331], [7.061, 11.381, 11.76], [14.524, 3.781, 6.502], [2.962, 10.907, 1.534], [7.218, 7.226, 12.292], [2.119, 7.617, 10.026], [13.137, 12.767, 1.458], [11.216, 1.35, 10.44], [6.377, 5.45, 7.736], [14.206, 5.542, 11.818], [9.267, 4.642, 9.356], [8.501, 8.646, 8.466]], "Se": [[4.711, 4.188, 13.539], [3.674, 0.883, 3.596], [1.867, 6.504, 12.364], [13.249, 2.499, 4.56], [8.212, 9.965, 3.998], [11.362, 3.973, 10.892], [12.721, 12.932, 5.922], [11.56, 8.187, 2.711], [1.634, 4.255, 9.057], [3.719, 0.639, 14.683], [13.685, 6.588, 5.501], [1.013, 7.211, 2.434], [12.416, 1.174, 8.182], [0.156, 9.82, 7.373], [9.277, 5.159, 14.45], [8.75, 1.745, 8.743], [8.32, 9.401, 0.273], [14.668, 3.016, 12.265], [0.24, 14.313, 2.813], [7.262, 6.596, 2.412], [6.841, 14.208, 5.925], [14.178, 10.74, 3.246], [3.821, 13.448, 10.441], [9.976, 7.168, 10.035], [12.983, 9.557, 10.673]], "Te": [[9.02, 12.97, 13.466], [11.043, 9.335, 6.582], [6.031, 1.179, 11.347], [4.942, 7.957, 13.895], [0.294, 12.26, 13.987], [0.269, 13.182, 8.952], [13.321, 6.289, 14.427], [5.904, 11.022, 7.697], [1.658, 3.942, 1.125], [5.961, 7.834, 9.797], [11.59, 14.512, 14.014], [11.761, 10.32, 14.303], [9.799, 4.107, 3.379], [6.335, 3.668, 5.184], [2.818, 12.765, 5.637], [7.62, 2.062, 0.684], [12.163, 2.74, 0.89], [3.891, 9.443, 3.737], [10.108, 14.263, 3.336], [10.175, 12.742, 9.52], [1.056, 1.137, 6.636]]}}, "run_times": ["melt and quench on a learned NEP in LAMMPS, and an anneal on PET-MAD-S 1.6, 6 runs (99 to 101 atoms): 1,425 to 1,758 s each on 4 vCPUs (AMD EPYC).", "r²SCAN+rVV10 relaxation in VASP, 6 runs (99 to 101 atoms): 644 to 1,970 s each on 16 vCPUs (AMD EPYC, Intel Xeon).", "r²SCAN response to a field in VASP, 4 runs (99 to 101 atoms): 1,475 to 4,212 s each on 16 vCPUs (Intel Xeon).", "r²SCAN+rVV10 elastic constants in VASP, 6 runs (99 to 101 atoms): 595 to 1,639 s each on 16 vCPUs (Intel Xeon).", "HSE06 levels in VASP, 4 runs (99 to 101 atoms): 138 to 314 s each on 16 vCPUs (AMD EPYC, Intel Xeon).", "r²SCAN optical spectrum in VASP, 4 runs (99 to 101 atoms): 391 to 851 s each on 16 vCPUs (AMD EPYC, Intel Xeon).", "r²SCAN+rVV10 force constants in VASP, 3 runs (99 to 101 atoms): 591 to 693 s each on 16 vCPUs (AMD EPYC)."]}